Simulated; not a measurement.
{"formula": "CeYCu2O2Te2", "space_group": "P4mm", "property": "magnetic ground state among collinear orders", "method": {"name": "r²SCAN", "program": "dft", "known_error": "On compounds of Ce, Yb and the actinides in our tests, it told rightly whether a magnet has a net moment or is an antiferromagnet in 29 of 41, and gave moments to 30 of 43 that have no magnetic order. Its competing phases and elements may have used any of our builds. Put on one zero, their energies agreed within 0.13 meV per atom in nine of ten, but about one magnetic run in fifty ended in another state."}, "notes": ["The moments are spins alone, and a site's is that within a sphere whose radius is about 0.4 of its atom's shortest bond.", "The values with spin–orbit coupling rest on a further run, with no atom moved and the spins started along c. All the others leave it out. A small change in Ce's spin doesn't show that the coupling matters little.", "r²SCAN leaves the 4f electron of trivalent Ce at the Fermi level, which can make an insulator a metal. A partly filled 4f shell has several states in r²SCAN, and a calculation can end in one that is up to 0.1 eV per atom above the lowest.", "Beside the open 4f shell of trivalent Ce, Eu or Yb, the gap in r²SCAN usually opens at the 4f levels, and was 4 to 8 times too narrow in our tests on five oxides.", "The moment on Ce is the spin alone, without the orbital moment, which opposes the spin and is usually larger."], "caution": "Some of these results are doubtful; see the notes after them.", "values": {"magnetic_order": "antiferromagnetic", "kind_of_order_is_decided_in_this_method": false, "net_moment_μB_per_formula_unit": 0.0, "site_moments_μB": {"Ce": [0.93, -0.93]}, "with_spin_orbit": {"sizes_of_spin_moments_μB": {"Ce": 0.92}}, "without_it_on_the_same_k_points": {"sizes_of_spin_moments_μB": {"Ce": 0.93}}, "list_of_orders": null}, "structure": {"cell": {"a": 4.062, "c": 9.373}, "sites": [["Ce", "1a", 0, 0, 0], ["Y", "1b", 0.5, 0.5, 0.2384], ["Cu", "2c", 0.5, 0, 0.6213], ["O", "2c", 0.5, 0, 0.1294], ["Te", "1a", 0, 0, 0.4399], ["Te", "1b", 0.5, 0.5, 0.8013]], "relaxed_in": "r²SCAN", "starting_structure": "a calculated one from the Open Quantum Materials Database"}, "ground_state": {"method": "r²SCAN", "program": "dft", "energy_above_hull_meV_per_atom": 37}, "notes_on_the_results": {"notes": ["A run with spin–orbit coupling can settle in several states, so it was started both afresh and from the saved density of a run without the coupling. The start from the density gives the values with the coupling, since it ended 68 meV per Ce atom below the fresh start, which had a gap of 0.62 eV. The run without the coupling on the same k-mesh was started from the saved density too, since a fresh one doesn't reliably find the ground state. These starts can't rule out a still lower state. Each run that read the density was on the DFT code, and its time includes a repeat of the run that saved it.", "The magnetic order is undecided, since the states that were compared may fill their orbitals differently. The values are for the one that ends lowest. Spins are opposed in half of the Ce–Ce pairs at 4.06 Å and in all at 5.74 Å. The spins form alternating (101) layers, 3.7 Å apart.", "This is the lowest state found from seven collinear starts. With the two compared states relaxed and with the full k-points, this state lies 69 meV per Ce below parallel spins.", "In our runs on such 4f spins, the parallel order and the best opposed one mostly lie within a few meV, so a difference this large probably comes from another filling of the 4f orbitals. So the order is in doubt."]}}